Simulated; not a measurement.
{"formula": "Cs2PdSe8", "space_group": "I4_1/acd", "property": "the gap in a hybrid made for molecules, with unscreened exchange at long range", "method": {"name": "a long-range corrected hybrid, starting from the crystal as relaxed in r²SCAN+rVV10", "program": "dft", "settings": {"hybrid": "CAM-B3LYP"}, "run_in": "CAM-B3LYP", "as_run": ["The DFT code calculated the crystal as relaxed in r²SCAN+rVV10, with no atom moved, in CAM-B3LYP, which has 19% exact exchange at short range and 65% at long range, with parameters fitted to molecules."], "in_general": "CAM-B3LYP (Yanai et al., 2004) and LC-ωPBE (Vydrov and Scuseria, 2006) lack a crystal's screening. Spin–orbit coupling and zero-point motion are left out. Allowing for those, in our tests CAM-B3LYP's gaps were 1 to 3 eV too wide in semiconductors and main-group oxides, and LC-ωPBE's 4 to 5, reaching 5 and 7 with partly filled d shells. CAM-B3LYP was within about 1 eV in alkali halides and alkaline-earth fluorides. The DFT code gives the levels and the moments. Our own scripts find the band edges, taking levels between the k-mesh's points from a like hybrid of shorter range."}, "notes": ["The DFT code calculated the crystal as relaxed in r²SCAN+rVV10, with no atom moved, in CAM-B3LYP, which has 19% exact exchange at short range and 65% at long range, with parameters fitted to molecules."], "values": {"band_gap_by_CAM-B3LYP_in_eV": 4.76}, "structure": {"origin_choice": 2, "cell": {"a": 15.015, "c": 12.819}, "sites": [["Cs", "16f", 0.1164, 0.3664, 0.125], ["Pd", "8a", 0, 0.25, 0.375], ["Se", "32g", 0.0295, 0.0902, 0.8856], ["Se", "32g", 0.0953, 0.0031, 0.343]], "relaxed_in": "r²SCAN+rVV10", "starting_structure": "a calculated one from the Materials Project"}, "notes_on_the_results": {"notes": ["Band gap (CAM-B3LYP): 4.76 eV, direct, at a point near k = (1, 0, 0.07). r²SCAN+rVV10's own gap is 1.37 eV, and direct. Here k is in the reciprocal axes of the conventional cell."]}, "run_times": {"this_calculation": ["CAM-B3LYP single point (44 atoms, 4 k-points): 6.8 min on 32 vCPUs (AMD EPYC).", "The DFT code, double-range-separated hybrid single point with band energies (44 atoms, 4 k-points, bands at 1 k-point): 6.2 min on 32 vCPUs (AMD EPYC).", "Together these used 6.9 vCPU-hours."]}}